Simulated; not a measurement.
{"material": "amorphous La₂Hf₂O₇", "defect": "Cl in place of O", "method": "These results are calculated by density functional theory, in the hybrid HSE06 unless a key names another functional. The film is modelled by 6 periodic cells, with no surface, which were chosen from 8 for a low energy and a wide gap. First the learned potential PET-MAD-S 1.6 quenched them from the melt at about 80 K/ps, with springs to keep hot anions from pairing. r²SCAN then aged each by keeping whichever of over 100 local disturbances lowered it, and r²SCAN+rVV10 relaxed it to zero stress. Plain r²SCAN then relaxed its atoms once more. Each site is a random O atom of a cell. The film only relaxes about the defect, and isn't melted or annealed with it, so an impurity that was there during growth may be bonded otherwise. Our plane-wave PAW DFT code relaxed each charge at fixed volume and spin, first in r²SCAN (500 eV) from distorted starts and from the neighbouring charges' structures, and then in HSE06 (450 eV) from the best of those, at Γ. Spin–orbit coupling and zero-point motion are left out. Charged cells have Kumagai and Oba's correction, and vertical levels that of Gake et al., both in our own code, with the film's dielectric constants from perturbation theory in r²SCAN, at Γ in one to three of its cells.", "known_error": "In our tests, mostly on vacancies, H and main-group guests in oxides and nitrides, a site's thermodynamic level in HSE06 moved by 0.05 eV in VASP at the same structures (root mean square), by 0.2 in a cell four times as large, and by 0.2 with 60% more starts, which moved a mean of six sites by 0.1. Most hardly moved, and a few by 1 eV or more. Those starts moved HSE06's vertical levels by 0.4 eV, and formation energies in both HSE06 and r²SCAN by 0.2, apart from two sites in Si₃N₄. Where we compared them, HSE06's gaps of such cells lay from about 1.5 eV under measured ones (SiO₂ and AlN) to about 1 over (Nb₂O₅), so whether a level near an edge is in a real film's gap isn't settled.", "check_against_measurements": "In HSE06, eleven vertical levels in amorphous oxides were 0.9 eV from measured absorption, photoemission and detrapping energies (root mean square), which misses our bar of 0.6, though an absorption also has the attraction that these leave out. The error in a change was 1.2 eV, against 2.1 for predicting none. HSE06's thermodynamic levels in two silicate glasses failed against redox potentials in melts: under 80% of pairs were in order, and changes were worse than predicting none. A melt compensates each charge and these cells don't, and the errors follow the defect's charge, by about 1 eV for each unit.", "definitions": "A level is the Fermi level at which two relaxed charges are equal in energy, whatever barrier lies between them. A vertical level keeps the atoms of its first charge, and has no attraction between electron and hole. Each method's edges are its own highest filled and lowest empty levels of the same cell with nothing added. They can be tail states, and they and the film's own traps can lie on the miscoordinated atoms that a fast quench leaves. U is the level at which a charge gains an electron less that at which it loses one. It is given only at sites where every carrier is on or beside the defect, so its mean needn't be the difference of the mean levels. A carrier counts as spread if under about half of it lies in a sphere of 15 atoms' volume. So small a cell can't hold a shallow, hydrogen-like state. A state with no unpaired electron is spin-restricted. Each method has its own state of each charge, which is the lowest that it found, except that one with a spread carrier has to be 0.7 eV lower to count, and one with a carrier trapped elsewhere 0.5 eV. Charges that weren't tried can be lower, as the film itself can trap further carriers. A bond is any contact within 0.45 Å of the covalent radii's sum that no third atom bridges at over 80°. Formation energies have the Fermi level at the method's own valence edge, and exchange atoms with Cl₂ molecules and O₂ molecules. They leave out what the glass itself gained, where undoing the defect shows a gain.", "charges_tried": ["+1", "0", "−1"], "sites": 6, "levels": [{"charges": "+1/0", "above_valence_edge_in_hse06_ev": {"mean": 4.61, "standard_deviation": 0.21, "sites": 6}, "below_conduction_edge_in_hse06_ev": {"mean": 0.72, "standard_deviation": 0.12, "sites": 6}, "above_valence_edge_by_site_in_hse06_ev": [4.37, 4.33, 4.75, 4.81, 4.74, 4.65], "above_valence_edge_where_all_carriers_are_on_or_beside_the_defect_in_hse06_ev": {"mean": 4.78, "standard_deviation": 0.05, "sites": 2}, "above_valence_edge_in_r2scan_ev": {"mean": 3.76, "standard_deviation": 0.2, "sites": 6}, "notes_on_hse06": ["At 4 of the 6 sites a carrier lies mainly on the film's atoms beyond the defect's first neighbours at charge 0, in a trap that the film has anyway or that the defect made.", "At 2 of the 6 sites the spin changes on the atoms beside the Cl, and hardly on the Cl itself."]}, {"charges": "0/−1", "above_valence_edge_in_hse06_ev": {"mean": 4.6, "standard_deviation": 0.27, "sites": 6}, "below_conduction_edge_in_hse06_ev": {"mean": 0.73, "standard_deviation": 0.28, "sites": 6}, "above_valence_edge_by_site_in_hse06_ev": [4.86, 4.6, 4.17, 4.59, 4.91, 4.49], "above_valence_edge_where_all_carriers_are_on_or_beside_the_defect_in_hse06_ev": {"mean": 4.59, "sites": 1}, "above_valence_edge_in_r2scan_ev": {"mean": 3.88, "standard_deviation": 0.23, "sites": 6}, "notes_on_hse06": ["At 4 of the 6 sites a carrier lies mainly on the film's atoms beyond the defect's first neighbours at charge 0 and −1, in a trap that the film has anyway or that the defect made.", "At 1 of the 6 sites a carrier lies mainly on the film's atoms beyond the defect's first neighbours at charge −1, in a trap that the film has anyway or that the defect made.", "At 1 of the 6 sites the spin changes on the atoms beside the Cl, and hardly on the Cl itself."]}, {"charges": "+1/−1", "above_valence_edge_in_hse06_ev": {"mean": 4.61, "standard_deviation": 0.14, "sites": 6}, "below_conduction_edge_in_hse06_ev": {"mean": 0.73, "standard_deviation": 0.1, "sites": 6}, "above_valence_edge_by_site_in_hse06_ev": [4.62, 4.47, 4.46, 4.7, 4.82, 4.57], "above_valence_edge_where_all_carriers_are_on_or_beside_the_defect_in_hse06_ev": {"mean": 4.7, "sites": 1}, "above_valence_edge_in_r2scan_ev": {"mean": 3.82, "standard_deviation": 0.12, "sites": 6}, "notes_on_hse06": ["At 5 of the 6 sites a carrier lies mainly on the film's atoms beyond the defect's first neighbours at charge −1, in a trap that the film has anyway or that the defect made."]}], "vertical_levels": [{"from_charge": "0", "to_charge": "+1", "above_valence_edge_in_hse06_ev": {"mean": 2.88, "standard_deviation": 0.57, "sites": 2}, "below_conduction_edge_in_hse06_ev": {"mean": 2.49, "standard_deviation": 0.52, "sites": 2}, "above_valence_edge_by_site_in_hse06_ev": [null, null, 2.48, 3.28, null, null], "notes_on_hse06": ["At 4 of the 6 sites there is no value, as a carrier lay away from the defect, the orbital nearest the gap wasn't the defect's, the changed state wasn't found on it, or a calculation failed. The mean leaves such sites out."]}, {"from_charge": "0", "to_charge": "−1", "above_valence_edge_in_hse06_ev": {"mean": 5.03, "sites": 1}, "below_conduction_edge_in_hse06_ev": {"mean": 0.31, "sites": 1}, "above_valence_edge_by_site_in_hse06_ev": [null, null, 5.03, null, null, null], "notes_on_hse06": ["At 5 of the 6 sites there is no value, as a carrier lay away from the defect, the orbital nearest the gap wasn't the defect's, the changed state wasn't found on it, or a calculation failed. The mean leaves such sites out."]}, {"from_charge": "−1", "to_charge": "0", "above_valence_edge_in_hse06_ev": {"mean": 3.53, "sites": 1}, "below_conduction_edge_in_hse06_ev": {"mean": 1.88, "sites": 1}, "above_valence_edge_by_site_in_hse06_ev": [null, null, null, 3.53, null, null], "notes_on_hse06": ["At 5 of the 6 sites there is no value, as a carrier lay away from the defect, the orbital nearest the gap wasn't the defect's, the changed state wasn't found on it, or a calculation failed. The mean leaves such sites out."]}], "u_by_charge_in_hse06_ev": {"0": {"mean": -0.22, "sites": 1}}, "states_in_hse06": [{"charge": "+1", "sites_where_it_is_the_lowest_of_the_charges_tried_somewhere_in_the_gap": 6, "sites_by_unpaired_electrons": {"0": 6}, "bonds_of_the_added_Cl": {"La": {"mean_number": 3.2, "mean_length_angstrom": 3.0}, "Hf": {"mean_number": 1.0, "mean_length_angstrom": 2.78}}, "formation_energy_in_hse06_ev": {"mean": -1.46, "standard_deviation": 0.44, "sites": 6}, "formation_energy_in_r2scan_ev": {"mean": -0.72, "standard_deviation": 0.43, "sites": 6}}, {"charge": "0", "sites_by_where_its_carriers_lie": {"some trapped elsewhere in the film": 4, "on or beside the defect": 2}, "sites_where_it_is_the_lowest_of_the_charges_tried_somewhere_in_the_gap": 3, "sites_by_unpaired_electrons": {"1": 6}, "sites_by_element_with_most_spin": {"Hf": 5, "La": 1}, "the_guests_spin_and_bonds_are_of": "the 2 of these sites with no carrier elsewhere", "spin_on_the_added_Cl_where_the_state_has_unpaired_electrons": {"mean": 0.07, "standard_deviation": 0.0, "sites": 2}, "bonds_of_the_added_Cl": {"La": {"mean_number": 3.0, "mean_length_angstrom": 3.16}, "Hf": {"mean_number": 1.5, "mean_length_angstrom": 2.8}}, "formation_energy_in_hse06_ev": {"mean": 3.14, "standard_deviation": 0.55, "sites": 6}, "formation_energy_in_r2scan_ev": {"mean": 3.04, "standard_deviation": 0.56, "sites": 6}}, {"charge": "−1", "sites_by_where_its_carriers_lie": {"some trapped elsewhere in the film": 5, "on or beside the defect": 1}, "sites_where_it_is_the_lowest_of_the_charges_tried_somewhere_in_the_gap": 6, "sites_by_unpaired_electrons": {"0": 6}, "the_guests_spin_and_bonds_are_of": "the 1 of these sites with no carrier elsewhere", "bonds_of_the_added_Cl": {"Hf": {"mean_number": 2.0, "mean_length_angstrom": 2.91}, "La": {"mean_number": 2.0, "mean_length_angstrom": 3.02}}, "formation_energy_in_hse06_ev": {"mean": 7.75, "standard_deviation": 0.37, "sites": 6}, "formation_energy_in_r2scan_ev": {"mean": 6.92, "standard_deviation": 0.39, "sites": 6}}], "film": {"cells": 6, "atoms_in_a_cell": {"Hf": 20, "La": 20, "O": 70}, "atoms_of_all_its_cells_by_number_of_bonds_in_r2scan": {"Hf": {"5": 11, "6": 97, "7": 12}, "La": {"5": 4, "6": 22, "7": 49, "8": 41, "9": 4}, "O": {"2": 1, "3": 117, "4": 283, "5": 19}}, "density_in_r2scan_rvv10_g_per_cm3": 7.65, "static_dielectric_constant_in_r2scan": 21.95, "electronic_dielectric_constant_in_r2scan": 4.19, "gap_in_hse06_ev": 5.33, "gap_in_r2scan_ev": 4.24, "cells_found_to_trap_one_hole_stably_with_nothing_added_in_hse06": "6 of 6", "level_of_that_hole_above_valence_edge_in_hse06_ev": {"mean": 0.78, "standard_deviation": 0.09, "sites": 6}, "cells_found_to_trap_one_electron_stably_with_nothing_added_in_hse06": "6 of 6", "level_of_that_electron_above_valence_edge_in_hse06_ev": {"mean": 4.6, "standard_deviation": 0.2, "sites": 6}}, "run_times": ["a batch of r²SCAN relaxations in our DFT code, 94 runs (110 atoms): 16 to 1,151 s each on 16 vCPUs (AMD EPYC).", "a batch of HSE06 relaxations in our DFT code, 40 runs (2 to 110 atoms): 10 to 1,644 s each on 16 vCPUs (AMD EPYC, Intel Xeon).", "a batch of HSE06 single points in our DFT code, 2 runs (110 atoms): 116 to 167 s each on 16 vCPUs (AMD EPYC)."]}